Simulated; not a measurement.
{"formula": "PtInAl", "space_group": "Pnma", "property": "optical response and colour of a metal", "method": {"name": "r²SCAN", "program": "dft", "known_error": "In our tests on 21 metals, its reflectance near 633 nm missed the measured one by 4 percentage points in the median, but by 19 to 28 in copper, TiN and AuAl₂, and in an earlier test by 38 in VN."}, "notes": ["The spectrum is that of independent particles, without local fields or spin–orbit coupling. The free electrons' damping isn't calculated, but taken as 0.1 eV. The transitions between bands are smeared by 0.1 eV, and their lifetimes, which would smooth peaks and dips, are left out.", "A reflectance is a flat surface's at normal incidence, and the colour is that of its mirror reflection in daylight. They and ε are means over polarisations. The film is free-standing and has that mean ε, and the sunlight is AM1.5G. The sphere is far smaller than the wavelength, and a value for a range is a mean over photon energy.", "The lowest plasmon is taken as the first energy at which ε₁ rises through zero with an ε₂ under 2, or under 5 if that zero is sharp. The strongest peak of energy loss can lie far higher. Over 8 eV ε₁ often grazes zero, so the plasmon can be many eV wide, and another zero could have counted. Its energy hasn't been tested against measurement."], "structure": {"cell": {"a": 6.568, "b": 3.952, "c": 8.187}, "sites": [["Pt", "4c", 0.2283, 0.25, 0.1385], ["In", "4c", 0.4551, 0.25, 0.8381], ["Al", "4c", 0.3587, 0.25, 0.4474]], "relaxed_in": "r²SCAN", "starting_structure": "a calculated one from the Alexandria database"}, "values": {"unscreened_plasma_energy_of_free_electrons_eV": 5.5, "least_unscreened_plasma_energy_over_polarisations_eV": 4.98, "polarisation_of_plasmon_and_onset": "along b", "lowest_plasmon_eV": 15.2, "interband_onset_eV": null, "reflectance_percent": {"450 nm": 57, "550 nm": 60, "633 nm": 59, "650 nm": 60}, "permittivity_at_633_nm": {"ε1": -7.4, "ε2": 16}, "interband_ε2": {"0.5 eV": 92, "0.75 eV": 64, "1 eV": 43, "1.25 eV": 30, "1.5 eV": 21, "2 eV": 16, "3 eV": 12, "5 eV": 7.4}, "plasmonic_quality_−ε1/ε2_at_633_nm": 0.45, "colour_CIELAB": {"L*": 81, "a*": 0, "b*": 2, "C*": 2}, "sunlight_absorbed_by_an_opaque_piece_percent": 32, "daylight_through_a_10_nm_film_percent": 26, "width_of_hyperbolic_range_eV": 0.0, "absorption_of_a_small_sphere_in_water_um2_per_um3": {"400 to 700 nm": 16, "700 to 1350 nm": 4.7}, "mean_interband_ε2_from_800_to_2500_nm": 47}, "ground_state": {"method": "r²SCAN", "program": "dft", "energy_above_hull_meV_per_atom": 97, "magnetic_order": "none"}, "notes_on_the_results": {"notes": ["The free electrons' plasma energy is 5.50 eV (5.3 along a, 6.1 along b and 5.0 along c). The plasmon is given for light polarised along b, where the crystal conducts best. With the transitions between bands, the lowest plasmon lies at 15.20 eV, where that polarisation's ε₁ rises through zero and ε₂, with the free electrons' part, is 0.81.", "For light polarised along b, the ε₂ of the transitions between bands is already over 1 at 0.3 eV, the lowest energy that is looked at, so no onset is given. A clear window, in which it stays under 1 just above the plasmon, is looked for only where the plasmon lies under 5 eV.", "At 633 nm, by axis, ε is −16 + 24i along a, −9.9 + 13i along b and 3.8 + 12i along c. Depending on the polarisation, it reflects 71% along a, 66% along b and 40% along c, a contrast of 31 points.", "The absorption of a small sphere of it in water has no strong, clear peak between 0.5 and 5 eV, but rises to 71 μm² per μm³ by 5 eV. The sphere's plasmon needs ε₁ near −3.5 and a small ε₂.", "From 1.82 eV to 3.32 eV, ε₁ is negative for one polarisation and positive for another, and that is the widest of several such stretches. But to count as hyperbolic it has to be larger in size than ε₂ in both, and no such range is 0.05 eV wide. Within that stretch it comes nearest at 2.04 eV, where ε is −16 + 23i along a, −8.1 + 14i along b and 5.2 + 14i along c."]}, "run_times": {"this_property": ["r²SCAN single point with independent-particle optics (12 atoms, 280 k-points, 140-point k-mesh for the optics, 153 bands, k·p interpolation between the k-points): 2.7 min on 4 vCPUs (Intel Xeon)."]}}